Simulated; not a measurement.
{"formula": "GaMo4S8", "space_group": "F-43m", "property": "each d shell's own U and V, and the gap and moments with them", "method": {"name": "linear response for U and V, starting from the crystal as relaxed in r²SCAN", "program": "dft", "settings": {"element": "Mo"}, "run_in": "PBEsol+U+V", "as_run": ["The DFT code calculated U and V by linear response in PBEsol, in the ground state's magnetic order and with no atom moved, and repeated that until they were self-consistent."], "by_quantity": ["band gap, spin moment of Mo: PBEsol with its own U and V"], "in_general": "U, the repulsion within a d shell, and V, that with the ligands' p shells, come from their occupations' response to shifted levels, self-consistently in PBEsol, on the ground state's structure and magnetic order. A U belongs to its functional and orbitals, here the 2+ ions'. Gaps missed measured ones by 0.7 eV on average. A 3d oxide's valence top can be falsely O p, as in LiCoO₂. The DFT code calculates the states, their responses and each U and V. Our own scripts take means, gaps and orbitals' shares from its outputs, and the middle of any V that it gives only as a range.", "caveats": ["U and V are calculated, but the orbitals on which they act were chosen here partly for giving gaps nearer to some measured ones, perhaps including this crystal's."]}, "notes": ["The DFT code calculated U and V by linear response in PBEsol, in the ground state's magnetic order and with no atom moved, and repeated that until they were self-consistent."], "values": {"mean_U_by_linear_response_in_eV": 4.11, "mean_V_to_the_ligands_by_linear_response_in_eV": 0.47, "band_gap_by_PBEsol+U+V_in_eV": 0.87, "largest_moment_of_an_atom_by_PBEsol+U+V_in_μB": 0.59, "d_share_of_the_valence-band_top_by_PBEsol+U+V_in_%": 75}, "structure": {"cell": {"a": 9.79}, "sites": [["Ga", "4a", 0, 0, 0], ["Mo", "16e", 0.3984, 0.3984, 0.3984], ["S", "16e", 0.135, 0.135, 0.135], ["S", "16e", 0.6331, 0.6331, 0.6331]], "relaxed_in": "r²SCAN", "starting_structure": "a measured one from the Crystallography Open Database"}, "notes_on_the_results": {"notes": ["U: Mo 4.11 eV. V: Mo–S 0.46 eV at 2.33 Å and 0.48 eV at 2.64 Å, with 0.44 to 0.50 eV at lengths between.", "Raising the d levels of one Mo atom drives electrons out of its shell at 0.837 per eV with the potential held, and at 0.197 once the other electrons have responded, on average over the Mo atoms. U is roughly the difference of those two rates' reciprocals.", "Occupations of the natural d orbitals, out of 1: some Mo, 4.80 electrons, majority 0.76, 0.73, 0.62, 0.36 × 2 and minority 0.61, 0.47, 0.33 × 2, 0.21; other Mo, 4.77 electrons, majority 0.81, 0.61, 0.38, 0.35 × 2 and minority 0.64, 0.54, 0.42, 0.35, 0.32.", "Band gap: U and V give 0.87 eV, the same U alone gives 0.78 eV, and plain PBEsol gives none.", "Moments within atomic spheres, with U and V, with the same U alone and with neither, in turn: Mo 0.18 to 0.59, 0.21 to 0.64 and 0.16 μB.", "Within 0.3 eV of the k-mesh's band edges, the valence band is 75% Mo d and 19% S p, and the conduction band 84% Mo d and 8% S p. Here d is counted on the 2+ ions' orbitals.", "The valence band's top has the minority spin, by 0.25 eV, and the conduction band's bottom has the minority spin, by 0.51 eV.", "At a first guess of U, a state with another order of the spins lies 6 meV per atom lower, and wasn't followed."]}, "run_times": {"this_calculation": ["PBEsol+U+V self-consistent Hubbard parameters by DFPT with ground states and bands (13 atoms, 2×2×2 k-mesh, 4-point q-mesh, spin-polarised): 4.5 min on 16 vCPUs (AMD EPYC)."]}}